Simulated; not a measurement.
{"formula": "Nb2Mn3Pt", "space_group": "R-3m", "property": "Bader charges", "method": {"name": "r²SCAN, with Bader's analysis of the density", "program": "our DFT code", "known_error": "In our tests on over 100 crystals, our DFT code's and VASP's mean charges of an element differed by 0.01 e in the median, and by about 0.3 e at most, in perchlorates, where our DFT code's match a calculation with all the electrons."}, "notes": ["A Bader charge is not an oxidation state: in a salt it's usually smaller, and in an alloy it also counts how the atoms share the space.", "Our own script averages the atoms' charges, and gives any maximum of the density on a bond between two like atoms of a non-metal or metalloid to those atoms.", "Electrons between the atoms, as in an electride, count as an atom's unless the density has a maximum there.", "The values leave out spin–orbit coupling.", "The remaining notes are on the crystal's structure and ground state.", "A non-collinear magnetic order, of which none was calculated, may be lower.", "r²SCAN can give a metal moments that are too large, or that the real one lacks, and can choose the wrong order.", "r²SCAN's large moments on Mn made several metals' volumes over 5% too large in our tests."], "caution": "The crystal's structure or ground state is in some doubt; see the notes after the results.", "values": {"mean_charges_e": {"Nb": 0.83, "Mn": 0.07, "Pt": -1.88}, "mean_basin_volumes_Å3": {"Nb": 16.1, "Mn": 12.8, "Pt": 21.2}}, "structure": {"cell": {"a": 5.04, "c": 12.527}, "sites": [["Nb", "6c", 0, 0, 0.3763], ["Mn", "9d", 0.5, 0, 0.5], ["Pt", "3a", 0, 0, 0]], "relaxed_in": "r²SCAN", "starting_structure": "a calculated one from the Alexandria database"}, "ground_state": {"method": "r²SCAN", "program": "our DFT code", "energy_above_hull_meV_per_atom": 63, "magnetic_order": "antiferromagnetic"}, "notes_on_the_results": {"notes": ["The remaining notes are on the crystal's structure and ground state.", "In its magnetic order, a distortion strains the crystal by up to 0.5% and shifts atoms by up to 0.07 Å, which is averaged out in the structure that is given."]}, "run_times": {"this_property": ["Our DFT code, r²SCAN single point with Bader charges (12 atoms, 512 k-points, spin-polarised): 2.6 min on 16 vCPUs (Intel Xeon)."]}}